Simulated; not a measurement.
{"formula": "Ag5F8", "space_group": "C2/m", "property": "electric field gradients and quadrupole couplings", "method": {"name": "r²SCAN", "program": "dft", "known_error": "In our tests on 74 crystals, none a known magnet or with a U, 83 quadrupole couplings lay typically 10% from the measured ones, but small ones can be far off, and in four salts with nearly degenerate d orbitals Fe's Mössbauer splittings were mostly 1.6 to 3 times too large."}, "notes": ["The gradients are for atoms at rest. Vzz is the tensor's principal value of largest size. A site's number counts its element's sites in the structure's order.", "The gradients are those of the magnetic state, whose order, uneven filling of the orbitals or slight distortion can give a site a gradient or an asymmetry that the structure's symmetry forbids. Where it makes a site's atoms differ, the largest is given.", "The remaining notes are on the crystal's structure and ground state.", "Without a U, r²SCAN can turn an insulating oxide or halide with moments into a metal.", "r²SCAN can give a metal moments that are too large, or that the real one lacks, and can choose the wrong order."], "caution": "Some of these results are doubtful; see the notes after them.", "values": {"sites": {"Ag1": {"Vzz_1e21_V_per_m2": -21.0, "asymmetry": 0.11, "Vzz_axis": "at 88° to its shortest bond (to F)"}, "Ag2": {"Vzz_1e21_V_per_m2": 6.08, "asymmetry": 0.45, "Vzz_axis": "at 49° to its shortest bond (to F)"}, "Ag3": {"Vzz_1e21_V_per_m2": 5.21, "asymmetry": 0.5, "Vzz_axis": "at 90° to its shortest bond (to F)"}, "F1": {"Vzz_1e21_V_per_m2": -7.2, "asymmetry": 0.0}, "F2": {"Vzz_1e21_V_per_m2": 7.55, "asymmetry": 0.3}, "F3": {"Vzz_1e21_V_per_m2": 15.7, "asymmetry": 0.34}}}, "structure": {"cell": {"a": 9.536, "b": 7.139, "c": 7.922, "beta": 132.01}, "sites": [["Ag", "2a", 0, 0, 0], ["Ag", "4h", 0, 0.2364, 0.5], ["Ag", "4i", 0.4184, 0, 0.0947], ["F", "4i", 0.205, 0, 0.6801], ["F", "4i", 0.3366, 0, 0.3155], ["F", "8j", 0.0498, 0.2052, 0.8643]], "relaxed_in": "r²SCAN", "starting_structure": "a calculated one from the Alexandria database"}, "ground_state": {"method": "r²SCAN", "program": "dft", "energy_above_hull_meV_per_atom": 55, "magnetic_order": "ferrimagnetic", "kind_of_order_is_decided_in_this_method": false}, "notes_on_the_results": {"notes": ["By Löwdin's projections, Ag1's d orbitals hold 9.31 electrons, and dxy + dx²−y² − (dxz + dyz)/2 − dz² is −0.60, with z along the axis of Vzz; Ag2's d orbitals hold 9.62 electrons, and dxy + dx²−y² − (dxz + dyz)/2 − dz² is +0.12, with z along the axis of Vzz; Ag3's d orbitals hold 9.69 electrons, and dxy + dx²−y² − (dxz + dyz)/2 − dz² is −0.02, with z along the axis of Vzz. These counts move charge from anions to cations, so they compare only between sites with like neighbours, and to about 0.03 electron. A positive imbalance makes Vzz more positive, but uneven p orbitals, which aren't counted, often outweigh it.", "At F1, F2 and F3, a coarser mesh of k-points may change the gradient by up to a quarter, or by 0.04 × 10²¹ V/m² where it is small.", "The remaining notes are on the crystal's structure and ground state.", "The crystal's relaxation moved far from the starting structure.", "Started from a learned potential's guess instead, DFT relaxes the crystal into another form, with space group C2/m and 14.94 Å³ per atom, which is 21 meV per atom lower, and which the energy above the hull doesn't count.", "The magnetic order is undecided, since the lowest states are too close to rank with confidence."]}, "run_times": {"this_property": ["r²SCAN single point with electric field gradients, 2 runs (13 atoms, spin-polarised): 53 s (441 k-points) and 96 s (891 k-points) on 16 vCPUs (AMD EPYC).", "r²SCAN single point (13 atoms, 504 k-points, spin-polarised): 75 s on 16 vCPUs (AMD EPYC).", "Together these used 60 vCPU-minutes."]}}